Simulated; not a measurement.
{"formula": "Ni2Ta9S6", "space_group": "P-62m", "property": "Bader charges", "method": {"name": "r²SCAN, with Bader's analysis of the density", "program": "our DFT code", "known_error": "In our tests on over 100 crystals, our DFT code's and VASP's mean charges of an element differed by 0.01 e in the median, and by about 0.3 e at most, in perchlorates, where our DFT code's match a calculation with all the electrons."}, "notes": ["Sites are numbered by element in the order of the structure's list, and are given only where an element's atoms differ by 0.05 e or more.", "A Bader charge is not an oxidation state: in a salt it's usually smaller, and in an alloy it also counts how the atoms share the space.", "Our own script averages the atoms' charges, and gives any maximum of the density on a bond between two like atoms of a non-metal or metalloid to those atoms.", "Electrons between the atoms, as in an electride, count as an atom's unless the density has a maximum there.", "The values leave out spin–orbit coupling."], "values": {"mean_charges_e": {"Ni": -1.48, "Ta": 1.12, "S": -1.18}, "charges_of_unlike_sites_e": {"Ta1": 0.94, "Ta2": 1.2, "S1": -1.21, "S2": -1.15}, "mean_basin_volumes_Å3": {"Ni": 15.0, "Ta": 14.7, "S": 22.0}}, "structure": {"cell": {"a": 10.145, "c": 3.387}, "sites": [["Ni", "2c", "1/3", "2/3", 0], ["Ta", "3f", 0.4538, 0, 0], ["Ta", "6k", 0.199, 0.737, 0.5], ["S", "3f", 0.7037, 0, 0], ["S", "3g", 0.2712, 0, 0.5]], "relaxed_in": "r²SCAN", "starting_structure": "a calculated one from the Materials Project"}, "ground_state": {"method": "r²SCAN", "program": "our DFT code", "energy_above_hull_meV_per_atom": 0, "magnetic_order": "none"}, "notes_on_the_results": {"notes": ["The basins leave out 2% of the cell, where the density is under 0.001 electrons per bohr³."]}, "run_times": {"this_property": ["Our DFT code, r²SCAN single point with Bader charges (17 atoms, 375 k-points): 1.7 min on 4 vCPUs (AMD EPYC)."]}}